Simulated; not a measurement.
{"material": "amorphous SiO₂/largely crystalline HfO₂ with an oxide layer of 50% Ra and 50% Yb", "family": "dipole layers between amorphous silica and largely crystalline hafnia", "design": {"dopant": "Yb", "codopant": "Ra", "share": 50}, "added_cations_1e14_per_cm2": {"Ra": 3.63, "Yb": 3.63}, "method": "Learned potentials made this structure. NEP89 quenched the two films, and PET-MAD relaxed them, and then, with every mass set to 25 u, melted the middle of the stack at 5000 K, held it at 3200 K for 4.5 ps, cooled it to 1400 K in 9 ps and then to 100 K, and relaxed it. r²SCAN in VASP at 420 eV (PAW, Γ point, dipole correction) then relaxed it for up to 12 steps, towards 0.12 eV/Å. Atoms tagged 0 stayed where the potentials put them, and those tagged 2 moved as one body. A threshold shift is the vacuum step of a blank, which is the same stack with a layer of HfO₂, less this stack's. The learned potential is poor for open 4f shells, so it melted Lu in place of Yb, and only the DFT relaxation tells the two apart. There Yb is trivalent, with its 4f electrons held in the core, so their levels are left out of the gap. Our DFT code has no PAW file of Eu, Gd or Yb with 4f in the core, so VASP calculated these cells. The undoped ones are our DFT code's.", "check_against_measurements": "This method missed its check: for six elements, differences between mean shifts were 0.32 V off, where 0.25 was allowed and predicting no change gives 0.44. That supports a large change's direction, and not its size. The other quantities are unchecked. No measured shift was compared for Ra. No measured shift was compared for Yb.", "limits": "There is no silicon channel, gate metal or fixed charge, and the layer was put at the interface by hand. The potentials have no explicit long-range electrostatics. PET-MAD's energies favour large dipoles more than r²SCAN's do, so it probably exaggerates differences between layers. The slab's free faces can set its gap. The melt's height is fixed by an assumed volume for each oxide, which the added thickness mostly repeats.", "note": "This is one small glass. Its step scatters from glass to glass by 0.6 to 1.2 V, depending on the layer, so only the mean of many is a prediction. A state's shares are of its weight inside VASP's PAW spheres, and another division would give other shares.", "zero_of_the_shifts": "The blank only adds HfO₂ to HfO₂, which should shift nothing, yet its vacuum step lies 0.26 ± 0.05 V from that of the stack with no layer, for an unknown cause. So the zero of these shifts is unsure by about that much, and those from the blank were mostly more negative than the measured ones.", "threshold_shift_of_all_cells_V": {"mean": -0.791, "standard_error": 0.085, "cells": 128, "mean_from_the_stack_with_no_layer": -0.526}, "r2SCAN": {"vacuum_step_hafnia_less_silica_eV": 0.173, "slab_gap_eV": 3.445, "highest_filled_state_shares": {"O": 0.91, "Si": 0.0, "Hf": 0.06, "Yb": 0.02, "Ra": 0.01}, "lowest_empty_state_shares": {"O": 0.51, "Si": 0.35, "Hf": 0.02, "Yb": 0.09, "Ra": 0.03}, "threshold_shift_V": -1.698, "largest_force_left_eV_per_angstrom": 0.078, "dopants": {"Ra": {"effective_coordination_number": 7.31, "oxygen_bond_angstrom": 2.89, "share_of_its_oxygens_on_Si": 0.29, "share_of_its_oxygens_on_Hf": 0.71}, "Yb": {"effective_coordination_number": 4.93, "oxygen_bond_angstrom": 2.164, "share_of_its_oxygens_on_Si": 0.4, "share_of_its_oxygens_on_Hf": 0.53}}, "Si_O_Si_bridges": 44, "oxygens_on_one_Si": 8, "O_O_bonds": 0}, "structure_from_the_learned_potentials": {"cell_angstrom": [10.5, 10.5, 30.0], "elements": "O Si Si O O O Si O O O O Si O Si Si O Si Si O O O Si Si O O O O O O O O O Si O O O Si Si O O O Si O O O O Si O Si O Si O O O O Si O O Si Si O O Si Si O O Si O Si O O O Hf O O Hf O O Hf O O O Hf Hf Hf O O Hf O O Hf O O Hf O O O Hf O O O O O O Hf Hf O O O O O O O O O O O Hf Hf O O O O O O Hf Hf O O Hf O O Hf Hf Hf O O O O Hf O Hf Hf Hf O Yb Yb O O Ra O O O Ra Yb O O Yb O Ra Ra O", "tags": "110111100111101011111011101101111001010000000011000001100111110010010000122122112221122122111222111111122111211212221221112122122211222221111221111111111111111111", "positions_angstrom": [[1.462, 2.27, 9.433], [2.286, 8.786, 9.419], [0.545, 3.571, 9.019], [7.732, 0.498, 10.202], [0.178, 4.488, 10.28], [6.851, 2.192, 12.143], [3.405, 2.321, 12.403], [4.433, 6.752, 5.432], [5.133, 9.379, 5.928], [3.492, 9.806, 9.236], [4.816, 5.507, 9.671], [9.756, 5.654, 10.936], [7.803, 0.507, 15.79], [8.955, 9.348, 7.068], [5.576, 8.755, 11.834], [5.259, 4.156, 5.488], [1.112, 9.046, 14.43], [9.888, 8.242, 12.112], [1.73, 7.734, 15.137], [5.244, 0.791, 10.597], [10.155, 1.049, 10.648], [8.358, 6.497, 8.322], [3.892, 10.178, 13.653], [5.985, 4.613, 12.905], [2.27, 1.414, 11.669], [4.256, 7.725, 7.869], [8.805, 6.38, 9.853], [0.159, 6.868, 11.54], [6.817, 6.023, 8.245], [4.232, 1.224, 13.296], [0.664, 8.888, 12.877], [5.856, 7.356, 12.476], [5.011, 10.132, 9.489], [9.848, 2.943, 8.044], [9.446, 10.3, 8.282], [8.991, 5.028, 12.189], [4.066, 5.213, 5.866], [1.273, 1.005, 10.484], [5.896, 3.523, 7.898], [5.955, 1.586, 5.972], [10.474, 4.151, 5.755], [6.244, 3.152, 6.352], [1.408, 8.662, 8.105], [2.59, 8.597, 5.864], [10.284, 9.016, 6.143], [8.441, 7.936, 7.642], [6.021, 3.561, 11.717], [9.358, 9.048, 10.789], [6.064, 0.06, 6.586], [7.864, 3.404, 6.165], [1.165, 8.214, 6.572], [2.559, 4.74, 5.418], [1.379, 4.453, 7.921], [5.689, 8.812, 10.202], [1.941, 1.789, 19.045], [1.242, 4.994, 6.37], [0.971, 6.608, 6.401], [2.783, 7.172, 9.724], [6.673, 0.791, 11.376], [9.221, 10.422, 9.929], [4.045, 9.219, 12.302], [6.74, 4.062, 10.31], [9.262, 3.897, 6.83], [3.867, 6.323, 8.659], [1.407, 9.847, 10.317], [5.434, 0.229, 8.086], [4.122, 8.143, 6.271], [2.389, 10.122, 14.3], [6.134, 4.733, 8.959], [9.126, 5.378, 7.472], [7.634, 10.082, 6.429], [3.843, 5.244, 7.465], [3.376, 2.793, 18.1], [5.595, 7.632, 22.765], [5.593, 10.355, 22.572], [2.215, 0.343, 20.517], [9.094, 7.631, 22.764], [7.346, 5.146, 24.527], [9.811, 1.092, 15.675], [4.596, 1.177, 18.535], [9.097, 10.355, 22.572], [0.344, 2.705, 24.576], [9.094, 3.853, 24.153], [8.595, 3.474, 20.974], [5.754, 7.085, 16.948], [3.843, 5.146, 24.527], [9.092, 2.381, 22.764], [2.165, 6.112, 16.43], [3.843, 7.954, 24.579], [7.344, 2.704, 24.582], [5.685, 2.141, 20.051], [3.792, 2.28, 16.229], [0.01, 2.276, 14.276], [9.096, 9.102, 24.155], [0.345, 7.954, 24.578], [0.345, 10.396, 24.529], [3.592, 9.135, 20.606], [2.212, 7.509, 20.113], [4.447, 3.142, 11.438], [2.064, 6.95, 18.215], [6.879, 4.094, 20.35], [5.183, 7.567, 18.895], [9.248, 0.174, 18.268], [0.343, 5.146, 24.527], [2.095, 3.852, 24.153], [5.494, 8.577, 20.648], [10.417, 9.688, 15.267], [1.067, 1.327, 16.708], [7.344, 10.395, 24.529], [3.966, 1.366, 20.995], [4.568, 3.794, 19.382], [9.096, 5.106, 22.569], [3.969, 6.527, 20.872], [2.095, 10.354, 22.572], [5.595, 5.106, 22.571], [5.595, 2.381, 22.766], [6.92, 6.922, 20.832], [5.595, 3.852, 24.154], [7.344, 6.517, 23.053], [4.08, 6.409, 16.073], [6.381, 9.088, 16.954], [1.422, 9.329, 19.454], [2.095, 2.38, 22.764], [7.518, 1.718, 21.0], [3.844, 2.705, 24.58], [3.844, 1.266, 23.055], [5.62, 5.619, 19.863], [7.345, 7.954, 24.581], [2.093, 5.106, 22.57], [2.094, 9.102, 24.154], [9.86, 3.414, 19.58], [6.937, 2.029, 18.405], [0.343, 6.516, 23.052], [5.595, 9.102, 24.155], [0.343, 1.266, 23.054], [2.094, 7.632, 22.762], [3.844, 10.396, 24.53], [0.334, 1.004, 20.902], [2.731, 3.415, 13.35], [10.426, 1.841, 18.516], [8.679, 7.952, 13.128], [7.343, 1.266, 23.055], [3.844, 6.517, 23.053], [7.277, 0.176, 17.916], [8.326, 4.776, 14.855], [10.01, 4.27, 13.941], [1.976, 2.94, 15.342], [6.817, 7.168, 15.244], [6.324, 5.477, 17.917], [3.352, 6.048, 12.723], [1.22, 5.034, 14.903], [6.598, 9.984, 12.412], [4.916, 9.627, 14.746], [9.36, 8.931, 20.318], [7.434, 6.136, 13.466], [2.223, 4.208, 17.176], [0.524, 6.915, 20.909], [7.003, 9.246, 14.805], [9.357, 2.559, 16.966], [6.628, 3.367, 16.131], [3.256, 9.917, 17.086], [6.679, 9.857, 19.707]]}, "structure_after_r2SCAN": {"cell_angstrom": [10.5, 10.5, 30.0], "elements": "O Si Si O O O Si O O O O Si O Si Si O Si Si O O O Si Si O O O O O O O O O Si O O O Si Si O O O Si O O O O Si O Si O Si O O O O Si O O Si Si O O Si Si O O Si O Si O O O Hf O O Hf O O Hf O O O Hf Hf Hf O O Hf O O Hf O O Hf O O O Hf O O O O O O Hf Hf O O O O O O O O O O O Hf Hf O O O O O O Hf Hf O O Hf O O Hf Hf Hf O O O O Hf O Hf Hf Hf O Yb Yb O O Ra O O O Ra Yb O O Yb O Ra Ra O", "tags": "110111100111101011111011101101111001010000000011000001100111110010010000122122112221122122111222111111122111211212221221112122122211222221111221111111111111111111", "positions_angstrom": [[1.483, 2.278, 9.396], [2.296, 8.785, 9.42], [0.545, 3.571, 9.019], [7.758, 0.513, 10.196], [0.178, 4.492, 10.266], [6.894, 2.219, 12.12], [3.429, 2.351, 12.428], [4.433, 6.752, 5.432], [5.133, 9.379, 5.928], [3.51, 9.797, 9.216], [4.816, 5.498, 9.655], [9.783, 5.68, 10.925], [7.888, 0.613, 15.861], [8.955, 9.348, 7.068], [5.637, 8.771, 11.862], [5.259, 4.156, 5.488], [1.168, 9.077, 14.472], [9.99, 8.252, 12.113], [1.768, 7.816, 15.289], [5.262, 0.82, 10.584], [10.183, 1.085, 10.624], [8.358, 6.497, 8.322], [3.956, 10.19, 13.678], [6.082, 4.644, 12.936], [2.285, 1.492, 11.648], [4.256, 7.725, 7.869], [8.827, 6.397, 9.841], [0.219, 6.884, 11.484], [6.817, 6.023, 8.245], [4.269, 1.221, 13.244], [0.776, 8.846, 12.901], [5.971, 7.377, 12.487], [5.019, 10.14, 9.501], [9.848, 2.943, 8.044], [9.446, 10.3, 8.282], [9.032, 5.061, 12.18], [4.066, 5.213, 5.866], [1.305, 1.032, 10.474], [5.896, 3.523, 7.898], [5.955, 1.586, 5.972], [10.474, 4.151, 5.755], [6.244, 3.152, 6.352], [1.408, 8.662, 8.105], [2.59, 8.597, 5.864], [10.284, 9.016, 6.143], [8.441, 7.936, 7.642], [6.06, 3.596, 11.741], [9.434, 9.084, 10.806], [6.064, 0.06, 6.586], [7.864, 3.404, 6.165], [1.165, 8.214, 6.572], [2.559, 4.74, 5.418], [1.379, 4.453, 7.921], [5.713, 8.835, 10.218], [2.164, 1.752, 19.024], [1.242, 4.994, 6.37], [0.971, 6.608, 6.401], [2.782, 7.172, 9.701], [6.693, 0.817, 11.368], [9.248, 10.44, 9.934], [4.106, 9.205, 12.344], [6.751, 4.079, 10.309], [9.262, 3.897, 6.83], [3.867, 6.323, 8.659], [1.443, 9.879, 10.31], [5.434, 0.229, 8.086], [4.122, 8.143, 6.271], [2.456, 10.135, 14.319], [6.134, 4.733, 8.959], [9.126, 5.378, 7.472], [7.634, 10.082, 6.429], [3.843, 5.244, 7.465], [3.605, 2.803, 18.155], [5.831, 7.64, 22.778], [5.83, 10.364, 22.585], [2.453, 0.356, 20.539], [9.33, 7.64, 22.777], [7.582, 5.154, 24.54], [9.908, 1.14, 15.772], [4.826, 1.22, 18.601], [9.333, 10.363, 22.586], [0.58, 2.713, 24.59], [9.33, 3.861, 24.167], [8.816, 3.505, 21.013], [5.869, 7.155, 16.973], [4.079, 5.155, 24.54], [9.328, 2.39, 22.777], [2.298, 6.151, 16.528], [4.08, 7.963, 24.592], [7.58, 2.712, 24.595], [5.9, 2.213, 20.11], [3.917, 2.296, 16.279], [0.072, 2.356, 14.391], [9.332, 9.11, 24.168], [0.581, 7.962, 24.591], [0.581, 10.405, 24.542], [3.825, 9.163, 20.682], [2.448, 7.544, 20.185], [4.476, 3.2, 11.487], [2.308, 6.991, 18.29], [7.125, 4.165, 20.367], [5.352, 7.615, 18.916], [9.403, 0.2, 18.254], [0.579, 5.155, 24.54], [2.331, 3.86, 24.166], [5.709, 8.588, 20.677], [10.406, 9.754, 15.186], [1.189, 1.289, 16.734], [7.58, 10.403, 24.542], [4.179, 1.411, 21.025], [4.798, 3.851, 19.403], [9.332, 5.114, 22.582], [4.219, 6.555, 20.901], [2.331, 10.363, 22.585], [5.831, 5.114, 22.584], [5.831, 2.389, 22.779], [7.136, 6.955, 20.845], [5.831, 3.861, 24.167], [7.58, 6.525, 23.066], [4.183, 6.501, 16.086], [6.518, 9.136, 16.976], [1.658, 9.328, 19.513], [2.331, 2.389, 22.777], [7.722, 1.784, 21.048], [4.08, 2.713, 24.593], [4.08, 1.274, 23.068], [5.851, 5.652, 19.862], [7.581, 7.962, 24.594], [2.33, 5.114, 22.584], [2.331, 9.11, 24.168], [10.088, 3.405, 19.647], [7.136, 2.055, 18.496], [0.58, 6.524, 23.066], [5.831, 9.111, 24.168], [0.579, 1.274, 23.067], [2.33, 7.641, 22.775], [4.08, 10.404, 24.543], [0.582, 1.027, 20.916], [2.744, 3.402, 13.416], [10.626, 1.818, 18.588], [8.775, 7.949, 13.114], [7.58, 1.275, 23.068], [4.08, 6.525, 23.066], [7.418, 0.214, 17.981], [8.556, 4.889, 14.837], [10.207, 4.347, 13.909], [2.083, 2.961, 15.466], [6.911, 7.237, 15.262], [6.526, 5.579, 17.916], [3.565, 6.05, 13.035], [1.388, 5.078, 14.992], [6.645, 10.019, 12.406], [5.021, 9.694, 14.76], [9.556, 8.879, 20.312], [7.545, 6.176, 13.511], [2.436, 4.252, 17.25], [0.778, 6.902, 20.959], [7.1, 9.331, 14.88], [9.566, 2.617, 17.077], [6.952, 3.46, 16.265], [3.349, 9.932, 17.137], [6.905, 9.854, 19.746]]}, "run_times": ["melt and quench of 2 cells with the learned potential PET-MAD, 64 runs (162 atoms): 2,057 to 6,083 s each on 4 vCPUs (AMD EPYC, Intel Xeon).", "r²SCAN relaxation in VASP, 128 runs (162 atoms): 1,213 to 7,098 s each on 16 vCPUs (AMD EPYC, Intel Xeon).", "HSE06 single point in VASP, 4 runs (162 atoms): 1,849 to 2,240 s each on 16 vCPUs (AMD EPYC, Intel Xeon)."]}